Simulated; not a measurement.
{"formula": "MgCd3O4", "space_group": "P-43m", "property": "point defect", "of": {"defect": "Mg on Cd's site"}, "method": {"name": "r²SCAN supercell at one k-point, searched from several starting structures in PBEsol, relaxed in VASP, given its energies by single points in our DFT code, corrected for its size, and set against HSE06's band edges", "program": "VASP 6.6.1 for the supercells' structures, with our DFT code for their energies, our DFT code for the band edges and the permittivity, and pydefect 0.10.1 for the correction", "known_error": "This sort of defect wasn't checked systematically, but donors' levels deeper than 0.1 eV were 0.4 eV from measured ones on average, and anion vacancies' 0.6 eV, and localised holes were up to 0.8 eV too deep; formation energies were 0.5 eV off for Schottky and Frenkel pairs, nearly all in halides, and a like calculation of neutral oxygen vacancies was 0.8 eV off. All those tests but the oxygen vacancies' had VASP's energies for the supercells, and not our DFT code's. The cells weren't relaxed again in our DFT code, which would usually change the energies only slightly."}, "notes": ["The remaining notes are on the crystal's structure and ground state.", "The gap of an oxide of Zn, Cd, In or tetravalent Sn in r²SCAN is often half the real one."], "caution": "Some of these results are doubtful; see the notes after them.", "structure": {"cell": {"a": 4.938}, "sites": [["Mg", "1a", 0, 0, 0], ["Cd", "3c", 0, 0.5, 0.5], ["O", "4e", 0.2315, 0.2315, 0.2315]], "relaxed_in": "r²SCAN", "starting_structure": "a calculated one from the Alexandria database"}, "values": {"host_band_gap_eV": 1.83, "stable_charges": null, "transition_levels": [{"charges": "+1/0", "above_valence_band_eV": null, "below_conduction_band_eV": null}], "formation_energy_with_fermi_level_at_valence_band_top_eV": {"+2": null, "+1": 0.12, "0": 0.2}, "formation_energy_with_fermi_level_in_mid_gap_eV": 0.2, "growth_for_these_energies": {"favours_the_defect": "most", "chemical_potentials_from_elements_at_0_K_eV": {"Mg": -3.43, "Cd": 0.0}, "in_equilibrium_with": ["the phases into which the crystal would decompose, in its place", "solid CdO from the Materials Project", "solid MgO from the Materials Project"]}, "unpaired_electrons": {"+1": 1, "0": 0}}, "ground_state": {"method": "r²SCAN", "program": "our DFT code", "energy_above_hull_meV_per_atom": 110, "magnetic_order": "none"}, "notes_on_the_results": {"notes": ["Charges from +2 to −2 were calculated, in a supercell of 64 atoms whose images lie 9.9 Å apart. There, at one mean-value k-point, away from Γ, VASP relaxed 17 defect structures with PBEsol, and then, with r²SCAN, the best at each charge that the defect held. A relaxation stops, often at its first step in the second functional, once it is predicted to gain under 4 meV more in the first or 8 meV in the second, and that gain is counted. One that runs out of steps may have up to 50 meV left. The size correction (after Kumagai and Oba) uses a static permittivity of 9.4.", "Aligned by the mean electrostatic potential, HSE06's valence-band top lies 0.70 eV below r²SCAN's, and its conduction-band bottom 0.27 eV above r²SCAN's, whose gap is 0.85 eV with the supercell's settings. Unless it is said below, a deep level stays put while those edges move, so its depth changes by that edge's shift.", "The formation energies and levels are from single points in our DFT code with r²SCAN, at the same k-point, on the structures that VASP relaxed: the perfect cell's and the defect's at charges of +2 and 0, and also as the trapped hole distorts it. The elements' energies are our DFT code's too, as the chemical potentials are. The structures, the spins and the orbitals that decide which states count are VASP's. So are r²SCAN's own gap and band edges above.", "At the level (+1/0) the hole is localised on a pair of O that were 3.48 Å apart, though it is at the point of spreading. Its energy is taken from the orbital that it empties, in the distorted cell with that orbital filled, since r²SCAN would spread it out, and moves with the valence-band top from r²SCAN to HSE06. In our tests holes that spread this far over their neighbours came out 0.2 to 0.3 eV too deep in a cell of the usual size.", "At a charge of 0, it has 4 O at 2.01 Å, where Cd had 4 O at 2.20 Å. At a charge of +1 the defect has the localised hole. It is shared by two O, which close from 3.48 to 3.36 Å and hold 31% and 15% of its orbital.", "At a charge of +2 it or the atoms near it can rearrange, but the best such structure that was found didn't come out stable: it has 4 O at 1.91 to 2.01 Å, where Cd had 4 O at 2.20 Å, and lies 0.4 Å off the site, and 2 O atoms have moved 1.0 Å off their sites, and two O have formed a bond of 1.55 Å.", "These energies put the crystal 110 meV per atom above its competing phases of other formulas, so it is taken as level with them, which narrows the chemical potentials' range or fixes them.", "These further numbers aren't settled. The distortion that traps the hole costs 0.47 eV, so that its light would peak at 1.28 eV.", "O₂ is taken as no richer than at 1000 K and 1 bar, and all else is at 0 K. No growth is in equilibrium with so unstable a crystal. Its own atoms' chemical potentials are on average 0.11 eV higher than those that are used, and one element's may be many times that, which would shift the formation energies, but not the levels.", "At a charge of +1 the hole is no deeper than so loose a carrier can come out too deep, so it may not be localised at all. An electron that might trap itself beside it wasn't sought. Only the nearest neighbours are listed, so longer bonds may be left out.", "With two or more holes, this defect may have a lower structure than the search found, since the atoms around it can then bond or move in more ways than were tried. So the values that this is likeliest to change aren't given, and the others are for the structures that were found.", "The remaining notes are on the crystal's structure and ground state.", "Another structure of this formula, one built by analogy with a form of CaCd₃O₄, in space group Cmmm, lies 49 meV per atom below the crystal."]}, "run_times": {"this_property": ["Our DFT code, r²SCAN single point, 5 runs: from 4 s (8 atoms, 5×5×5 k-mesh) to 84 s (64 atoms, 1 k-point) on 4 vCPUs, summing to 2.6 min.", "Our DFT code, HSE06 single point (8 atoms, 128 k-points): 15 s on 16 vCPUs (AMD EPYC).", "Our DFT code, HSE06 single point with band energies (8 atoms, 128 k-points, bands at 1 k-point): 24 s on 16 vCPUs (AMD EPYC).", "Our DFT code, r²SCAN single point with band energies (8 atoms, 256 k-points, bands at 4 k-points): 8 s on 4 vCPUs (AMD EPYC).", "Our DFT code, r²SCAN DFPT Γ-point phonons, permittivity and Born charges with their ground state (8 atoms, 256 k-points, further k-points of its own for the field's response): 47 s on 16 vCPUs (AMD EPYC).", "pydefect, finite-size charge corrections, 17 runs: 2 to 4 s each on 4 vCPUs, summing to 39 s.", "Our DFT code, r²SCAN single point with band energies (8 atoms, 256 k-points, bands at 18 k-points): 11 s on 4 vCPUs (Intel Xeon).", "Its runs, timed or not, include those on the perfect crystal, and any on an element, but not those behind its hull of competing phases."]}}